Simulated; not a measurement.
{"formula": "LaCoAl4", "space_group": "Pmma", "property": "surface energy and work function", "of": {"face": "(1 0 0)", "terminations": ["half a plane of Al, with Al at 0.55 Å and Al at 1.10 Å beneath it as cut", "half a plane of Al, with LaCoAl at 1.36 Å beneath it as cut"]}, "method": {"name": "r²SCAN on a slab", "program": "dft", "known_error": "In our r²SCAN tests, work functions were 0.2 eV too low on average and up to 0.7 (37 faces of 16 crystals), and five elements' mean surface energies within 21% of measurement; compounds' are untested."}, "notes": ["The slab has no spin, so any moment that Co would take up at the face is left out.", "The surface stress is rough: in our test on one face of a metal, it went from 0.8 to 1.9 N/m with the mesh and the thickness.", "The cut leaves half of one plane on each side, and a face that ends in a whole plane can have very different values.", "The slab's two sides differ, so its energy and stress are their means, and any pair of numbers is in the order of the terminations.", "The slab is bare and stoichiometric. A learned potential (PET-OMat) chose its cut and starting positions, from which r²SCAN relaxed it, with its middle held. A reconstruction may have been missed, and no other thickness was tried."], "values": {"mean_surface_energy_J_per_m2": 1.64, "work_function_eV": [4.36, 3.87], "mean_tensile_surface_stress_averaged_over_directions_N_per_m": 1.1, "outer_atoms_move_out_from_slab_middle_A": [{"Al": -0.13}, {"Al": -0.19}]}, "structure": {"cell": {"a": 7.663, "b": 4.037, "c": 7.017}, "sites": [["La", "2e", 0.25, 0, 0.3899], ["Co", "2e", 0.25, 0, 0.8208], ["Al", "2a", 0, 0, 0], ["Al", "2f", 0.25, 0.5, 0.0449], ["Al", "4j", 0.072, 0.5, 0.7142]], "relaxed_in": "r²SCAN", "starting_structure": "a measured one from the Crystallography Open Database", "slab": {"atoms": 48, "thickness_A": 15.3, "surface_cell": {"a": 7.02, "b": 8.07, "gamma": 90.0}}}, "ground_state": {"method": "r²SCAN", "program": "dft", "energy_above_hull_meV_per_atom": 0, "magnetic_order": "none"}, "notes_on_the_results": {"notes": ["The cut breaks 21.2 Al–Al (2.69 to 3.20 Å), 17.7 La–Al (3.27 to 3.34 Å) and 7.1 Co–Al (2.29 to 2.55 Å) bonds per nm², for the two new faces together.", "Another cut of this face gives 1.72 J/m², as the mean of its two sides.", "Another cut of this face gives 1.71 J/m²."]}, "run_times": {"this_property": ["The learned potential PET-OMat, first guess at the structure, which DFT may not use (12 atoms): 9 s on 4 vCPUs (AMD EPYC).", "The learned potential PET-OMat, screening and relaxations of candidate slabs, 3 runs (at most 112 atoms): from 38 s (1 face) to 3.9 min (13 faces) on 16 vCPUs (AMD EPYC), summing to 5.3 min.", "r²SCAN relaxation in a fixed cell, 6 runs (cell with vacuum): from 19 s (24 atoms, 45 k-points, 5 steps) to 2.1 min (48 atoms, 30 k-points, 8 steps) on 16 vCPUs (AMD EPYC), summing to 5.8 min.", "r²SCAN single point, 12 runs: from 15 s (12 atoms, 1,120 k-points) to 72 s (48 atoms, 56 k-points, cell with vacuum) on 16 vCPUs, summing to 7.6 min.", "Together these used 5.0 vCPU-hours.", "These runs were for 6 cuts of its faces together."]}}